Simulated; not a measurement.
{"formula": "RbBr", "space_group": "Fm-3m", "property": "the elastic constants, and the bulk, shear and Young's moduli", "method": {"name": "small strains, starting from the crystal as relaxed in vdW-DF-cx", "program": "VASP 6.6.1", "run_in": "vdW-DF-cx", "as_run": ["VASP strained the relaxed crystal, in vdW-DF-cx."], "in_general": "The cell is strained slightly along each independent direction, its atoms are relaxed, and the elastic constants are read from the stresses, in the ground state's own method and magnetic order. The moduli are Hill's means for a dense polycrystal at 0 K. They say how a perfect crystal gives at first, and nothing of when it yields or breaks. Our DFT code, VASP or ABINIT gives the forces and stresses, and our own scripts fit the constants to them. Outside our DFT code they also relax the atoms, and they correct VASP's stress for its cutoff."}, "notes": ["VASP strained the relaxed crystal, in vdW-DF-cx."], "caution": "Some of these results are doubtful; see the notes after them.", "values": {"bulk_modulus_in_GPa": 13, "shear_modulus_in_GPa": 7, "Young's_modulus_in_GPa": 17}, "structure": {"cell": {"a": 6.892}, "sites": [["Rb", "4a", 0, 0, 0], ["Br", "4b", 0.5, 0.5, 0.5]], "relaxed_in": "vdW-DF-cx", "starting_structure": "a measured one from the Crystallography Open Database"}, "notes_on_the_results": {"notes": ["Elastic constants in GPa (atoms relaxed under strains of about 1%): C₁₁ = 33.5, C₁₂ = 2.6, C₄₄ = 3.5.", "A polycrystal, by Hill's mean: bulk modulus 12.9 GPa, shear modulus 6.7 GPa, Young's modulus 17.1 GPa, Poisson's ratio 0.28. The crystal is so anisotropic that the mean is only a rough guide, since Reuss's and Voigt's bounds put the shear modulus between 5.1 and 8.3 GPa."]}, "run_times": {"this_calculation": ["The learned potential PET-OMat, finite-difference Hessian to precondition DFT's relaxation, 2 runs (2 atoms): 1 s each on 4 vCPUs (AMD EPYC).", "VASP, vdW-DF-cx relaxation in a fixed cell for the elastic constants, 2 runs (2 atoms, 6×6×6 k-mesh, 1 step): 19 to 23 s each on 16 vCPUs (AMD EPYC).", "Together these used 11 vCPU-minutes."]}}